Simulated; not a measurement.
{"formula": "LiSbF4", "space_group": "P2_13", "property": "point defect", "of": {"defect": "F vacancy", "site": ["F", "12b", 0.039, 0.6252, 0.1806]}, "method": {"name": "r²SCAN supercell at one k-point, searched from several starting structures in PBEsol, corrected for its size, and set against HSE06's band edges", "program": "VASP 6.6.1, with our DFT code for the band edges and the permittivity, and pydefect 0.10.1 for the correction", "known_error": "Seven anion vacancies' levels were 0.6 eV from measured ones on average; formation energies were 0.5 eV off for Schottky and Frenkel pairs, nearly all in halides, and a like calculation of neutral oxygen vacancies was 0.8 eV off."}, "notes": ["The band edges are HSE06's, by our DFT code, 6.7 eV apart. Aligned by the mean electrostatic potential, HSE06's valence-band top lies 0.60 eV below r²SCAN's, and its conduction-band bottom 0.31 eV above r²SCAN's, whose gap is 5.77 eV with the supercell's settings. These values leave out spin–orbit coupling, which narrows the ground state's gap by 0.08 eV. Unless it is said below, a deep level stays put while those edges move, so its depth changes by that edge's shift.", "Only the nearest neighbours are listed, so longer bonds may be left out.", "The remaining notes are on the crystal's structure and ground state.", "The gap of a halide in r²SCAN is typically 25 to 35% too narrow, by our tests."], "caution": "Some of these results are doubtful; see the notes after them.", "structure": {"cell": {"a": 6.845}, "sites": [["Li", "4a", 0.0837, 0.0837, 0.0837], ["Sb", "4a", 0.3999, 0.3999, 0.3999], ["F", "4a", 0.928, 0.928, 0.928], ["F", "12b", 0.039, 0.6252, 0.1806]], "relaxed_in": "r²SCAN", "starting_structure": "a calculated one from the Materials Project"}, "values": {"stable_charges": null, "transition_levels": null, "formation_energy_with_fermi_level_at_valence_band_top_eV": null, "formation_energy_with_fermi_level_in_mid_gap_eV": null}, "ground_state": {"method": "r²SCAN", "program": "our DFT code", "energy_above_hull_meV_per_atom": 0, "magnetic_order": "none"}, "notes_on_the_results": {"notes": ["Charges from +1 to −3 were calculated, in a supercell of 48 atoms whose images lie 9.7 Å apart. There, at one mean-value k-point, away from Γ, VASP relaxed 13 defect structures with PBEsol, and then, with r²SCAN, the best at each charge that the defect held. A relaxation stops, often at its first step in the second functional, once it is predicted to gain under 4 meV more in the first or 8 meV in the second, and that gain is counted. One that runs out of steps may have up to 50 meV left. The size correction (after Kumagai and Oba) uses a static permittivity of 49. Of two sites it is on the one that is lowest at a charge of +1, by 0.21 eV in PBEsol. Its other charges were started only there, and on another site its levels may differ.", "The defect's levels aren't settled, since at a charge of −2 and −3 the whole cell rearranged.", "The study goes on without counting those runs of the defect, so none of the numbers below is settled. That leaves no calculated state at a charge of −2 and −3, though one there may be stable. It may lie far lower, so any formation energy below may be far too high, and any charge beyond those that were calculated is a guess. As the Fermi level rises through the gap, the defect's charge goes from +1 to 0, then −1. (+1/0) lies 4.30 eV above the valence-band top and 2.38 eV below the conduction-band bottom. (0/−1) lies 4.35 eV above the valence-band top and 2.33 eV below the conduction-band bottom.", "At a charge of +1, one Li atom nearby moves 1.0 Å away from the site, and then has 4 F at 1.80 to 1.95 Å. At a charge of 0, with one unpaired electron and 80% of the atoms' spin on one Sb, one Li atom nearby moves 1.0 Å away from the site, and then has 4 F at 1.79 to 1.99 Å. At a charge of −1, its nearest Li (at first 1.84 Å away) moves about 0.15 Å inwards, and its nearest Sb (at first 1.97 Å away) moves about 0.55 Å inwards.", "Formation energy, not settled: 0.62 eV with the Fermi level in mid-gap (−2.72 eV at the valence-band top and −0.75 eV at the conduction-band bottom), under the conditions of growth that favour the defect most, with a chemical potential, counted from the element at 0 K, of −3.33 eV for F, in equilibrium with elemental Sb and solid LiF from the Materials Project. Under the conditions that favour it least, it costs 0.52 eV more. Where the energy is below zero, the defect would form until it had moved the Fermi level.", "At a charge of 0 the defect can capture a hole from the valence-band top, which frees 4.30 eV. Its luminescence isn't settled, since its levels aren't, so these numbers are only for information. The atoms then move, by 10.7 amu^½ Å in mass-weighted distance, and give 2.90 eV to phonons, so the emission peaks at 1.40 eV. Of that relaxation, 0.85 eV is the correction for the cell's size, mostly for the ions' polarisation beyond it. The motion and its forces are only those within the cell. By the forces that set off that motion, the phonons' mean energy is 25 meV, and so the Huang–Rhys factor is 116. That makes the band 0.63 eV wide at half its height in the cold, and 0.95 eV at 300 K. The two states' parabolas cross 0.17 eV up, which is the classical barrier to capture without light. Any error in HSE06's gap passes into these energies.", "At a charge of −2 and −3 at least one starting structure didn't settle, or rearranged the whole cell, and is left out.", "These further numbers aren't settled. States at a charge of −2 and −3 aren't counted, since the whole cell rearranged. If they are counted, then by r²SCAN's own states, at +1, 0, −1, −2 and −3, (−1/−3) lies 2.32 eV below the conduction-band bottom, and the uncounted state at a charge of −2 misses being stable by 0.58 eV.", "The remaining notes are on the crystal's structure and ground state.", "Learned potentials relaxed some other structures of this formula and put them higher, and DFT didn't calculate them, so one may still be lower."]}, "run_times": {"this_property": ["Our DFT code, r²SCAN single point (24 atoms, 32 k-points): 7 s on 4 vCPUs (AMD EPYC).", "Our DFT code, HSE06 single point with band energies (24 atoms, 3×3×3 k-mesh, bands at 3 k-points): 59 s on 16 vCPUs (AMD EPYC).", "Our DFT code, r²SCAN single point with band energies (24 atoms, 54 k-points, bands at 4 k-points): 13 s on 4 vCPUs (AMD EPYC).", "Our DFT code, r²SCAN DFPT Γ-point phonons, permittivity and Born charges with their ground state (24 atoms, 32 k-points, further k-points of its own for the field's response): 36 s on 16 vCPUs (AMD EPYC).", "pydefect, finite-size charge corrections, 17 runs: 2 to 3 s each on 4 vCPUs, summing to 41 s.", "Its runs, timed or not, include those on the perfect crystal, and any on an element, but not those behind its hull of competing phases."]}}